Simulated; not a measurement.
{"formula": "NaLiAg2I4", "space_group": "I-4", "property": "relaxed structure and formation energy", "method": {"name": "r²SCAN+rVV10", "program": "our DFT code"}, "notes": ["A learned potential took the relaxation's first steps, and DFT finished it. No distortion of lower symmetry was looked for, except any that an order of spins or orbitals brings, so the crystal may be unstable against one.", "The values with spin–orbit coupling rest on a further run, with no atom moved. All the others leave it out. In our tests on six compounds, our DFT code and VASP differed by 0.01 eV per atom on average in the coupling's effect on the formation energy.", "The hull is built from a list of measured and predicted phases of these elements, in the same method. Most of those were relaxed by a learned potential and then loosely by DFT, which in a few left the potential's cell as it was.", "In our tests the cohesive energies of 22 transition metals missed by 0.4 eV per atom on average, and a compound carries its elements' errors in proportion.", "A label such as Ag1 counts that element's sites, in the structure's order.", "The formation energy is relative to bcc Na, bcc Li, fcc Ag and solid I₂.", "Our list of phases has no other structure of this formula, so none was compared.", "r²SCAN+rVV10 puts Cu's and Ag's filled d levels too high, so such a compound's gap is typically 1 to 2 eV too narrow, and can close.", "With spin–orbit coupling a gap in r²SCAN+rVV10 is usually too narrow, so it needn't be nearer the real one than the gap without."], "structure": {"cell": {"a": 6.576, "c": 13.238}, "sites": [["Na", "2a", 0, 0, 0], ["Li", "2c", 0, 0.5, 0.25], ["Ag", "2b", 0, 0, 0.5], ["Ag", "2d", 0, 0.5, 0.75], ["I", "8g", 0.2325, 0.2442, 0.3669]], "relaxed_in": "r²SCAN+rVV10", "before_relaxation": {"source": "a calculated one from the Alexandria database", "space_group": "I-4", "cell": {"a": 6.69, "c": 13.445}, "sites": [["Na", "2a", 0, 0, 0], ["Li", "2c", 0, 0.5, 0.25], ["Ag", "2b", 0, 0, 0.5], ["Ag", "2d", 0, 0.5, 0.75], ["I", "8g", 0.2319, 0.2421, 0.3666]]}}, "values": {"formation_energy_eV_per_atom": -0.794, "energy_above_hull_meV_per_atom": 50, "cohesive_energy_eV_per_atom": 2.66, "band_gap_eV": 2.95, "gap_is_direct": true, "least_direct_gap_eV": 2.95, "density_g_per_cm3": 4.37, "volume_Å3_per_atom": 35.78, "magnetic_order": "none", "formation_energy_with_spin_orbit_eV_per_atom": -0.779, "band_gap_with_spin_orbit_eV": 2.72, "least_direct_gap_with_spin_orbit_eV": 2.72, "dimensions_of_bonding": 3, "is_polar": false, "nearest_neighbours_Å": {"Li–I": 2.75, "Ag–I": 2.83, "Na–I": 3.0}, "neighbours": {"Na": "4 I at 3.00 Å [NaI₄ tetrahedron]", "Li": "4 I at 2.75 Å [LiI₄ tetrahedron]", "Ag1": "4 I at 2.83 Å [AgI₄ tetrahedron, angles 103 to 113°]", "Ag2": "4 I at 2.84 Å [AgI₄ tetrahedron, angles 107 to 114°]", "I": "1 Li at 2.75 Å, 2 Ag at 2.83 and 2.84 Å and 1 Na at 3.00 Å"}, "lowest_mixture_of_other_formulas": [{"formula": "AgI", "space_group": "P6_3mc", "share_of_atoms": 0.5, "formation_energy_eV_per_atom": -0.269, "structure_is_from": "the Materials Project"}, {"formula": "LiI", "space_group": "Fm-3m", "share_of_atoms": 0.25, "formation_energy_eV_per_atom": -1.365, "structure_is_from": "the Materials Project"}, {"formula": "NaI", "space_group": "Fm-3m", "share_of_atoms": 0.25, "formation_energy_eV_per_atom": -1.472, "structure_is_from": "the Materials Project"}], "energy_above_that_mixture_meV_per_atom": 50}, "notes_on_the_results": {"notes": ["Through its 4 I, Na shares corners with 4 Li and 8 Ag. Through its 4 I, Li shares corners with 4 Na and 8 Ag. Through its 4 I, each Ag shares corners with 4 Na, 4 Li and 4 Ag (Ag–I–Ag 111°).", "No moments survive from a start with parallel spins.", "The band gap is direct, at Γ."], "on_the_method": {"known_error": "On compounds with a large volume per atom in our tests, it missed measured formation enthalpies by 0.06 eV per atom and volumes by 1.7% on average. Its competing phases and elements may have used any of our builds. Put on one zero, their energies agreed within 0.13 meV per atom in nine of ten, but about one magnetic run in fifty ended in another state."}}, "run_times": {"relaxation_and_ground_state": ["The learned potential PET-MAD, first guess at the structure, which DFT may not use (8 atoms): 12 s on 4 vCPUs (AMD EPYC).", "Our DFT code, r²SCAN+rVV10 single point, 2 runs (8 atoms): 6 s (3×3×3 k-mesh) and 23 s (32 k-points, spin-polarised) on 4 vCPUs (Intel Xeon).", "Our DFT code, r²SCAN+rVV10 relaxation (8 atoms, 32 k-points, 6 steps): 21 s on 4 vCPUs (Intel Xeon).", "Our DFT code, r²SCAN+rVV10 relaxation (8 atoms, 128 k-points, 2 steps): 12 s on 16 vCPUs (Intel Xeon).", "Our DFT code, r²SCAN+rVV10 single point with band energies, 2 runs (8 atoms, 32 k-points): 8 s (bands at 3 k-points) and 23 s (bands at 49 k-points) on 4 vCPUs (Intel Xeon).", "Our DFT code, r²SCAN+rVV10+SOC single point with band energies, 2 runs (8 atoms, 3×3×3 k-mesh): 13 s (bands at 9 k-points) and 13 s (with a search for the band edges over many further k-points) on 16 vCPUs (Intel Xeon).", "Together these used 16 vCPU-minutes."]}}